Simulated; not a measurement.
{"formula": "BaGa2Br6", "space_group": "R3", "property": "electric field gradients and quadrupole couplings", "method": {"name": "r²SCAN+rVV10", "program": "dft", "known_error": "In our tests on 74 crystals, 83 quadrupole couplings of various elements lay typically 10% from the measured ones, and within 25% four times in five, though small ones can be far off."}, "notes": ["The gradients are for atoms at rest. Vzz is the tensor's principal value of largest size. A coupling is the size of eQVzz/h, for the isotope's tabulated quadrupole moment Q (Stone, IAEA, INDC(NDS)-0833, 2021). A site's number counts its element's sites in the structure's order.", "The remaining notes are on the crystal's structure and ground state.", "The gap of a halide in r²SCAN+rVV10 is typically 25 to 35% too narrow, by our tests."], "caution": "The crystal's structure or ground state is in some doubt; see the notes after the results.", "structure": {"cell": {"a": 7.038, "c": 22.167}, "sites": [["Ba", "3a", 0, 0, 0], ["Ga", "3a", 0, 0, 0.2774], ["Ga", "3a", 0, 0, 0.3858], ["Br", "9b", 0.0087, 0.3618, 0.093], ["Br", "9b", 0.0159, 0.6613, 0.9033]], "relaxed_in": "r²SCAN+rVV10", "starting_structure": "a calculated one from the Open Quantum Materials Database"}, "values": {"sites": {"Ba": {"Vzz_1e21_V_per_m2": -6.14, "asymmetry": 0.0, "isotope": "137Ba", "quadrupole_coupling_size_MHz": 35.0, "highest_NQR_line_MHz": 17.5}, "Ga1": {"Vzz_1e21_V_per_m2": -8.55, "asymmetry": 0.0, "isotope": "69Ga", "quadrupole_coupling_size_MHz": 35.4, "highest_NQR_line_MHz": 17.7}, "Ga2": {"Vzz_1e21_V_per_m2": -8.59, "asymmetry": 0.0, "isotope": "69Ga", "quadrupole_coupling_size_MHz": 35.5, "highest_NQR_line_MHz": 17.8}, "Br1": {"Vzz_1e21_V_per_m2": 30.5, "asymmetry": 0.28, "Vzz_axis": "towards a neighbouring Ga", "isotope": "79Br", "quadrupole_coupling_size_MHz": 227, "highest_NQR_line_MHz": 115}, "Br2": {"Vzz_1e21_V_per_m2": 30.5, "asymmetry": 0.26, "Vzz_axis": "towards a neighbouring Ga", "isotope": "79Br", "quadrupole_coupling_size_MHz": 228, "highest_NQR_line_MHz": 115}}}, "ground_state": {"method": "r²SCAN+rVV10", "program": "dft", "energy_above_hull_meV_per_atom": 36, "magnetic_order": "none"}, "notes_on_the_results": {"notes": ["By Löwdin's projections, Br1's p orbital along the axis of Vzz holds 1.58 electrons, and the two across it 1.87 each on average; Br2's p orbital along the axis of Vzz holds 1.58 electrons, and the two across it 1.87 each on average. These counts move charge from anions to cations, so they compare only between sites with like neighbours, and to about 0.03 electron. In our tests such counts followed large changes of a gradient, but not always those of about 10%.", "The remaining notes are on the crystal's structure and ground state.", "The crystal's relaxation moved far from the starting structure."]}, "run_times": {"this_property": ["r²SCAN+rVV10 single point with electric field gradients (9 atoms, 162 k-points): 57 s on 4 vCPUs (Intel Xeon).", "r²SCAN+rVV10 single point (9 atoms, 162 k-points): 85 s on 4 vCPUs (Intel Xeon).", "Together these used 9.5 vCPU-minutes."]}}